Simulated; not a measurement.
{"formula": "InSbSe3", "space_group": "Pnma", "property": "dielectric response", "method": {"name": "r²SCAN perturbation theory for the field, and r²SCAN+rVV10 finite displacements for the vibrations, at 0 K", "program": "dft", "known_error": "In our tests against measurements, in r²SCAN, electronic permittivities of main-group and closed-shell compounds were typically 4% too high (65 crystals), and static ones from 20 to 40 were 16% off (20, mostly measured at room temperature)."}, "notes": ["In our tests on crystals that have gaps under 1.5 eV and no Pb or Bi, the electronic permittivity was up to 40% off.", "The indices and the reflectance, at normal incidence, hold well below the gap and above the vibrations, and the polarisability is by Clausius and Mossotti's relation. A single permittivity is a mean over directions, and the single index and the reflectance follow from the mean electronic permittivity. The principal indices are listed lowest first, and the birefringence is their spread.", "Tensors have x along a and y in the plane of a and b, and a Born tensor is that of the atom at its site's listed position, with a row for each direction of the field. An element's sites are numbered in the structure's order.", "The listed frequencies are harmonic, at Γ and transverse, with each degenerate set given once. Stability away from Γ wasn't calculated.", "The values leave out spin–orbit coupling.", "The remaining notes are on the crystal's structure and ground state.", "The gap in r²SCAN+rVV10 is typically 20 to 30% too narrow, by our tests."], "caution": "Some of these results are doubtful; see the notes after them.", "values": {"static_permittivity": 29.3, "electronic_permittivity": 10.6, "ionic_permittivity": 18.7, "refractive_index": 3.26, "principal_refractive_indices": [3.104, 3.188, 3.48], "birefringence": 0.377, "reflectance_below_the_gap": 0.282, "electronic_polarisability_Å3_per_formula_unit": 24.7, "static_permittivity_tensor": [[20.3, 0, 0], [0, 41.2, 0], [0, 0, 26.5]], "electronic_permittivity_tensor": [[9.63, 0, 0], [0, 12.1, 0], [0, 0, 10.2]], "born_charges_e": [{"site": "In", "mean": 3.82, "tensor": [[4.82, 0, 0.76], [0, 4.43, 0], [0.27, 0, 2.22]]}, {"site": "Sb", "mean": 4.0, "tensor": [[2.09, 0, 0.41], [0, 5.39, 0], [0.26, 0, 4.51]]}, {"site": "Se1", "mean": -2.62, "tensor": [[-2.51, 0, -0.35], [0, -2.44, 0], [-0.24, 0, -2.91]]}, {"site": "Se2", "mean": -2.86, "tensor": [[-2.66, 0, -0.58], [0, -3.35, 0], [-0.06, 0, -2.57]]}, {"site": "Se3", "mean": -2.34, "tensor": [[-1.73, 0, 0.26], [0, -4.03, 0], [0.54, 0, -1.25]]}], "infrared_active_frequencies_cm-1": [20, 33, 46, 58, 59, 86, 95, 97, 114, 116, 137, 148, 156, 157, 161, 168, 176, 185, 194, 210, 215, 223], "permittivity_that_each_adds": [0.49, 0.08, 3.7, 0.23, 0.5, 6.59, 0.93, 0.02, 0.0, 0.93, 2.43, 0.56, 0.08, 0.17, 0.78, 0.01, 0.0, 0.52, 0.61, 0.03, 0.0, 0.0], "other_optical_frequencies_cm-1": [26, 45, 47, 50, 51, 54, 59, 60, 61, 62, 65, 70, 87, 104, 107, 108, 117, 121, 122, 142, 148, 148, 154, 161, 163, 163, 165, 172, 179, 185, 197, 199, 203, 206, 209], "highest_polar_longitudinal_frequency_cm-1": 223}, "structure": {"cell": {"a": 9.744, "b": 4, "c": 13.904}, "sites": [["In", "4c", 0.1481, 0.25, 0.0454], ["Sb", "4c", 0.0288, 0.25, 0.6429], ["Se", "4c", 0.0048, 0.25, 0.8811], ["Se", "4c", 0.161, 0.25, 0.4771], ["Se", "4c", 0.3065, 0.25, 0.2069]], "relaxed_in": "r²SCAN+rVV10", "starting_structure": "a calculated one from the Materials Project"}, "ground_state": {"method": "r²SCAN+rVV10", "program": "dft", "energy_above_hull_meV_per_atom": 0, "magnetic_order": "none"}, "notes_on_the_results": {"notes": ["The least direct gap is only 1.44 eV in r²SCAN+rVV10, whose gaps are usually too narrow, so the electronic permittivity and the figures that grow with it may be too large. In our tests r²SCAN's ε∞ was 7% above measurement in GaAs, but 29% in Cu₂O, whose band edge has d states.", "Of the 18.7 that the ions add to the mean permittivity, 6.59 comes from the vibration at 86 cm⁻¹ (kinetic energy 67% Se and 32% Sb), 3.70 from that at 46 cm⁻¹ (40% Sb, 37% Se and 22% In) and 2.43 from that at 137 cm⁻¹ (78% Se and 13% Sb). The lowest vibration that adds 0.1 or more is at 20 cm⁻¹ (49% Se, 29% Sb and 21% In), and adds 0.49. The polar vibrations' mean frequency, weighted by what each adds and taken over inverse squares, is 64 cm⁻¹.", "The lowest optical vibration's kinetic energy is 49% Se, 29% Sb and 21% In, and the highest one's 55% Se, 29% In and 15% Sb.", "The lowest vibration at Γ, at 20 cm⁻¹, is too near zero to tell whether the crystal would distort.", "The structure's symmetry forbids piezoelectricity."]}, "run_times": {"this_property": ["r²SCAN+rVV10 finite-difference Γ-point phonons with their ground state (20 atoms, 48 k-points): 4.4 min on 16 vCPUs (AMD EPYC).", "r²SCAN DFPT permittivity and Born charges with their ground state (20 atoms, 48 k-points, further k-points of its own for the field's response): 12 min on 4 vCPUs (Intel Xeon 6975P-C).", "Together these used 2.0 vCPU-hours."]}}